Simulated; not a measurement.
{"material": "amorphous SiO₂", "defect": "C in place of Si", "method": "These results are calculated by density functional theory, in the hybrid HSE06 unless a key names another functional. The film is modelled by 6 periodic cells, with no surface, which were chosen from 12 for a low energy, a wide gap and few dangling bonds. First the learned potential PET-MAD-S 1.6 quenched them from the melt at about 80 K/ps, with springs to keep hot anions from pairing. r²SCAN then aged each by keeping whichever of over 100 local disturbances lowered it, and r²SCAN+rVV10 relaxed it to zero stress. Plain r²SCAN then relaxed its atoms once more. Each site is a random Si atom of a cell. The film only relaxes about the defect, and isn't melted or annealed with it, so an impurity that was there during growth may be bonded otherwise. Our plane-wave PAW DFT code relaxed each charge at fixed volume and spin, first in r²SCAN (500 eV) from distorted starts and from the neighbouring charges' structures, and then in HSE06 (450 eV) from the best of those, at the k-point (¼, ¼, ¼), with Γ too for the band edges. Spin–orbit coupling and zero-point motion are left out. Charged cells have Kumagai and Oba's correction, and vertical levels that of Gake et al., both in our own code, with the film's dielectric constants from perturbation theory in r²SCAN, at Γ in one to three of its cells.", "known_error": "In our tests, mostly on vacancies, H and main-group guests in oxides and nitrides, a site's thermodynamic level in HSE06 moved by 0.05 eV in VASP at the same structures (root mean square), by 0.2 in a cell four times as large, and by 0.2 with 60% more starts, which moved a mean of six sites by 0.1. Most hardly moved, and a few by 1 eV or more. Those starts moved HSE06's vertical levels by 0.4 eV, and formation energies in both HSE06 and r²SCAN by 0.2, apart from two sites in Si₃N₄. Where we compared them, HSE06's gaps of such cells lay from about 1.5 eV under measured ones (SiO₂ and AlN) to about 1 over (Nb₂O₅), so whether a level near an edge is in a real film's gap isn't settled.", "check_against_measurements": "In HSE06, eleven vertical levels in amorphous oxides were 0.9 eV from measured absorption, photoemission and detrapping energies (root mean square), which misses our bar of 0.6, though an absorption also has the attraction that these leave out. The error in a change was 1.2 eV, against 2.1 for predicting none. HSE06's thermodynamic levels in two silicate glasses failed against redox potentials in melts: under 80% of pairs were in order, and changes were worse than predicting none. A melt compensates each charge and these cells don't, and the errors follow the defect's charge, by about 1 eV for each unit.", "warnings": ["Some of these results are doubtful; see the notes after them."], "definitions": "A level is the Fermi level at which two relaxed charges are equal in energy, whatever barrier lies between them. A vertical level keeps the atoms of its first charge, and has no attraction between electron and hole. Each method's edges are its own highest filled and lowest empty levels of the same cell with nothing added. They can be tail states, and they and the film's own traps can lie on the miscoordinated atoms that a fast quench leaves. U is the level at which a charge gains an electron less that at which it loses one. It is given only at sites where every carrier is on or beside the defect, and the spin on the C changes in both steps with no bond between anions made or broken, so its mean needn't be the difference of the mean levels. A carrier counts as spread if under about half of it lies in a sphere of 15 atoms' volume. So small a cell can't hold a shallow, hydrogen-like state. A state with no unpaired electron is spin-restricted. Each method has its own state of each charge, which is the lowest that it found, except that one with a spread carrier has to be 0.7 eV lower to count, and one with a carrier trapped elsewhere 0.5 eV. Charges that weren't tried can be lower, as the film itself can trap further carriers. A bond is any contact within 0.45 Å of the covalent radii's sum that no third atom bridges at over 80°. Formation energies have the Fermi level at the method's own valence edge, and exchange atoms with graphite and Si. They leave out what the glass itself gained, where undoing the defect shows a gain. If the C held all the change, its formal valence would be the charge plus 4. An atom's spin or share is that in its Voronoi cell.", "charges_tried": ["+1", "0", "−1", "−2"], "site": "2 of 6", "place_angstrom": [4.47, 9.85, 2.3], "bonds_of_the_Si_that_was_there_in_r2scan": "O at 1.60, O at 1.60, O at 1.62, O at 1.62 Å", "the_host_cells_atoms_by_number_of_bonds_in_r2scan": {"O": {"2": 72}, "Si": {"4": 36}}, "structure_before_relaxing_made_from_the_r2scan_host": {"lattice_angstrom": [[11.727, 0.015, -0.007], [0.015, 11.403, 0.171], [-0.007, 0.171, 11.573]], "positions_angstrom": {"O1": [3.82, 2.45, 1.67], "O2": [4.86, 1.62, 11.24], "O3": [5.85, 9.45, 1.54], "O4": [7.17, 10.68, 3.38], "O5": [0.85, 3.22, 7.81], "O6": [8.36, 8.76, 2.03], "O7": [6.43, 3.31, 5.99], "O8": [9.11, 4.17, 11.43], "O9": [11.18, 3.27, 10.03], "O10": [3.22, 9.47, 1.35], "O11": [8.32, 3.77, 4.19], "O12": [1.16, 5.36, 11.24], "O13": [7.91, 1.78, 7.53], "O14": [8.79, 6.46, 0.84], "O15": [11.63, 5.28, 2.88], "O16": [5.78, 6.83, 11.23], "O17": [3.09, 5.37, 9.44], "O18": [7.32, 2.04, 10.7], "O19": [3.64, 5.29, 0.4], "O20": [8.17, 5.28, 6.36], "O21": [9.35, 11.15, 6.89], "O22": [2.46, 0.52, 0.26], "O23": [4.16, 6.84, 4.23], "O24": [1.59, 3.27, 2.78], "O25": [9.71, 1.6, 11.51], "O26": [4.35, 0.02, 2.32], "O27": [10.11, 4.2, 7.78], "O28": [1.82, 3.36, 5.32], "O29": [9.74, 2.1, 5.67], "O30": [3.39, 2.97, 7.4], "O31": [10.5, 1.63, 8.13], "O32": [2.71, 7.66, 7.98], "O33": [7.91, 6.12, 9.99], "O34": [2.26, 5.29, 6.94], "O35": [10.15, 9.5, 11.03], "O36": [11.37, 3.28, 1.02], "O37": [10.45, 6.17, 10.46], "O38": [9.48, 6.71, 3.33], "O39": [6.07, 1.78, 3.05], "O40": [0.41, 8.67, 6.94], "O41": [2.91, 10.07, 10.35], "O42": [8.49, 11.21, 10.05], "O43": [2.39, 10.21, 7.74], "O44": [5.48, 5.63, 2.1], "O45": [10.49, 5.0, 5.21], "O46": [3.56, 0.79, 8.89], "O47": [9.61, 8.83, 5.98], "O48": [8.69, 1.38, 3.32], "O49": [3.83, 4.37, 3.79], "O50": [10.86, 8.05, 1.54], "O51": [5.88, 4.16, 11.47], "O52": [2.65, 8.63, 5.55], "O53": [0.72, 6.24, 8.84], "O54": [0.58, 7.9, 10.9], "O55": [0.8, 9.96, 0.5], "O56": [4.88, 9.89, 8.46], "O57": [7.2, 9.56, 7.13], "O58": [11.51, 7.32, 4.8], "O59": [6.25, 5.4, 4.52], "O60": [7.83, 11.16, 0.94], "O61": [7.63, 8.71, 10.56], "O62": [7.03, 0.81, 5.27], "O63": [10.34, 6.71, 7.13], "O64": [10.8, 2.86, 3.47], "O65": [5.33, 1.24, 7.14], "O66": [3.54, 1.84, 4.09], "O67": [5.32, 2.93, 9.14], "O68": [4.46, 9.29, 3.81], "O69": [5.12, 8.33, 6.26], "O70": [9.31, 9.15, 8.58], "O71": [6.15, 7.63, 8.66], "O72": [2.7, 3.19, 10.94], "Si73": [8.33, 0.85, 11.11], "Si74": [0.28, 6.41, 10.38], "Si75": [0.06, 3.68, 2.53], "Si76": [5.88, 2.74, 10.65], "Si77": [10.8, 6.07, 4.03], "Si78": [5.82, 8.86, 7.63], "Si79": [11.47, 8.79, 0.22], "Si80": [9.37, 1.3, 7.03], "Si81": [6.67, 1.8, 6.49], "Si82": [3.46, 10.57, 8.91], "Si83": [10.33, 3.1, 11.4], "Si84": [8.88, 9.63, 10.06], "Si85": [6.84, 7.34, 10.1], "Si86": [11.11, 3.1, 8.43], "Si87": [3.4, 1.83, 0.23], "Si88": [8.82, 9.66, 7.13], "Si89": [2.02, 8.8, 7.04], "Si90": [7.33, 9.98, 1.93], "Si91": [4.92, 5.55, 3.63], "Si92": [2.36, 10.31, 0.25], "Si93": [4.12, 8.26, 4.99], "Si94": [10.93, 7.91, 6.2], "Si95": [4.49, 1.52, 2.82], "Si96": [7.23, 0.81, 3.68], "Si97": [7.3, 4.45, 5.26], "Si98": [9.41, 2.56, 4.17], "Si99": [9.04, 5.75, 11.09], "Si100": [2.69, 3.24, 3.97], "Si101": [2.24, 6.15, 8.3], "Si102": [2.64, 4.81, 10.9], "Si103": [4.38, 2.0, 8.19], "Si104": [9.36, 7.51, 1.93], "Si105": [5.25, 5.38, 0.51], "Si106": [9.77, 5.28, 6.65], "Si107": [2.07, 3.68, 6.87], "C108": [4.47, 9.85, 2.3]}}, "gap_in_hse06_ev": 7.51, "gap_in_r2scan_ev": 6.36, "levels": [{"charges": "+1/0", "above_valence_edge_in_hse06_ev": 1.02, "below_conduction_edge_in_hse06_ev": 6.49, "above_valence_edge_in_r2scan_ev": 0.21, "notes_on_hse06": ["Here the spin changes on the atoms beside the C, and hardly on the C itself."]}, {"charges": "0/−1", "above_valence_edge_in_hse06_ev": 7.51, "below_conduction_edge_in_hse06_ev": 0.0, "above_valence_edge_in_r2scan_ev": 6.44, "notes_on_hse06": ["Here it lies above the conduction edge, so charge −1 is at best metastable."]}, {"charges": "−1/−2", "above_valence_edge_in_hse06_ev": 5.26, "below_conduction_edge_in_hse06_ev": 2.25, "above_valence_edge_in_r2scan_ev": 4.33}, {"charges": "0/−2", "above_valence_edge_in_hse06_ev": 6.39, "below_conduction_edge_in_hse06_ev": 1.12, "above_valence_edge_in_r2scan_ev": 5.39}], "vertical_levels": [{"from_charge": "+1", "to_charge": "0", "above_valence_edge_in_hse06_ev": 4.0, "below_conduction_edge_in_hse06_ev": 3.51}, {"from_charge": "−1", "to_charge": "0", "above_valence_edge_in_hse06_ev": 3.42, "below_conduction_edge_in_hse06_ev": 4.09}, {"from_charge": "−1", "to_charge": "−2", "above_valence_edge_in_hse06_ev": 9.13, "below_conduction_edge_in_hse06_ev": -1.62, "notes_on_hse06": ["Here it lies within the conduction band."]}], "u_by_charge_in_hse06_ev": {"−1": -2.25}, "states_in_hse06": [{"charge": "+1", "unpaired_electrons": 1, "carriers": "on or beside the defect", "lowest_of_the_charges_tried_at_fermi_levels": "below 1.02 eV", "formation_energy_in_r2scan_ev": 6.72, "correction_included_in_hse06_ev": 0.36, "bonds_of_the_added_C": "O at 1.27, O at 1.28, O at 1.28 Å", "atoms_with_most_spin": [{"atom": "O68", "spin": 0.9, "from_the_added_atom_angstrom": 2.6, "bonds": "Si at 1.64 Å"}], "unpaired_electrons_tried_in_either_method": [1], "starts": {"HSE06": 3, "r²SCAN": 9}, "largest_force_ev_per_angstrom": 0.018, "relaxed_positions_of_atoms_that_moved_over_0.15_angstrom": {"O1": [3.64, 2.3, 1.62], "O3": [5.65, 9.82, 1.42], "O6": [7.98, 8.63, 2.05], "O10": [3.52, 9.7, 1.02], "O16": [5.89, 6.82, 11.33], "O17": [3.11, 5.53, 9.39], "O22": [2.39, 0.58, 0.06], "O26": [4.19, -0.2, 2.3], "O28": [1.92, 3.28, 5.44], "O30": [3.37, 3.12, 7.62], "O32": [2.67, 7.72, 7.82], "O34": [2.04, 5.31, 7.01], "O35": [10.32, 9.5, 10.91], "O39": [5.94, 1.63, 2.88], "O40": [0.44, 8.78, 6.75], "O41": [2.72, 10.06, 10.18], "O43": [2.42, 10.3, 7.58], "O48": [8.58, 1.47, 3.26], "O50": [10.6, 8.32, 1.66], "O52": [2.77, 8.75, 5.44], "O53": [0.74, 6.52, 8.98], "O54": [0.59, 7.78, 11.32], "O62": [6.9, 0.94, 5.21], "O65": [5.22, 1.35, 7.06], "O68": [4.99, 9.07, 3.93], "O69": [5.1, 8.09, 6.42], "O72": [2.83, 3.24, 10.78], "Si89": [2.04, 8.89, 6.88], "Si92": [2.29, 10.39, 0.06], "Si93": [4.23, 8.16, 5.07], "Si95": [4.36, 1.41, 2.74], "Si104": [9.2, 7.55, 1.98], "C108": [4.48, 10.26, 1.65]}}, {"charge": "0", "unpaired_electrons": 0, "lowest_of_the_charges_tried_at_fermi_levels": "above 1.02 eV and below 6.39 eV", "formation_energy_in_r2scan_ev": 6.94, "bonds_of_the_added_C": "O at 1.36, O at 1.38, O at 1.39, O at 1.39 Å", "unpaired_electrons_tried_in_either_method": [0], "starts": {"HSE06": 1, "r²SCAN": 13}, "largest_force_ev_per_angstrom": 0.013, "relaxed_positions_of_atoms_that_moved_over_0.15_angstrom": {"O3": [5.58, 9.56, 1.73], "O6": [8.1, 8.7, 1.99], "O10": [3.34, 9.56, 1.64], "O23": [4.22, 7.01, 4.09], "O30": [3.3, 2.92, 7.53], "O32": [2.82, 7.59, 7.84], "O41": [3.09, 9.99, 10.51], "O43": [2.4, 10.12, 7.89], "O50": [10.72, 8.24, 1.64], "O52": [2.72, 8.8, 5.52], "O53": [0.79, 6.41, 8.9], "O54": [0.56, 7.8, 11.14], "O55": [0.94, 9.87, 0.63], "O60": [7.66, 11.15, 0.97], "O68": [4.41, 9.55, 3.69], "O69": [5.19, 8.47, 6.13], "Si90": [7.14, 10.0, 2.0], "Si92": [2.5, 10.27, 0.4], "Si93": [4.16, 8.43, 4.85], "C108": [4.43, 9.99, 2.39]}}, {"charge": "−1", "unpaired_electrons": 1, "carriers": "on or beside the defect", "formation_energy_in_r2scan_ev": 13.38, "correction_included_in_hse06_ev": 0.48, "bonds_of_the_added_C": "O at 1.35, O at 1.36, O at 1.36 Å", "atoms_with_most_spin": [{"atom": "C108", "spin": 0.64}, {"atom": "O26", "spin": 0.11, "from_the_added_atom_angstrom": 1.4, "bonds": "C at 1.36, Si at 1.62 Å"}, {"atom": "O3", "spin": 0.1, "from_the_added_atom_angstrom": 1.4, "bonds": "C at 1.35, Si at 1.63 Å"}], "unpaired_electrons_tried_in_either_method": [1], "starts": {"HSE06": 1, "r²SCAN": 19}, "largest_force_ev_per_angstrom": 0.027, "relaxed_positions_of_atoms_that_moved_over_0.15_angstrom": {"O1": [3.67, 2.23, 1.65], "O3": [5.59, 9.68, 1.68], "O4": [7.41, 10.65, 3.43], "O6": [7.99, 8.61, 1.98], "O9": [11.08, 3.15, 10.01], "O10": [3.44, 9.64, 1.09], "O15": [11.51, 5.3, 2.78], "O16": [5.91, 6.81, 11.34], "O22": [2.38, 0.55, 0.01], "O23": [4.34, 7.11, 4.03], "O26": [4.01, -0.26, 2.47], "O35": [10.31, 9.5, 10.9], "O37": [10.5, 6.04, 10.53], "O39": [5.92, 1.49, 2.9], "O40": [0.46, 8.74, 6.78], "O41": [2.75, 10.04, 10.16], "O43": [2.45, 10.27, 7.56], "O48": [8.55, 1.53, 3.2], "O49": [3.81, 4.52, 3.86], "O50": [10.63, 8.29, 1.63], "O52": [2.77, 8.6, 5.47], "O53": [0.74, 6.38, 8.98], "O54": [0.57, 7.77, 11.25], "O57": [7.17, 9.41, 7.12], "O61": [7.77, 8.64, 10.61], "O62": [7.03, 0.95, 5.21], "O68": [5.09, 9.7, 4.58], "O69": [5.05, 7.9, 6.51], "O71": [6.21, 7.6, 8.8], "O72": [2.82, 3.23, 10.86], "Si74": [0.32, 6.36, 10.52], "Si78": [5.8, 8.7, 7.67], "Si89": [2.09, 8.84, 6.88], "Si90": [7.16, 9.99, 2.0], "Si92": [2.35, 10.34, 0.08], "Si93": [4.39, 8.43, 5.06], "Si95": [4.32, 1.29, 2.81], "Si104": [9.2, 7.55, 1.96], "C108": [4.46, 10.4, 1.57]}}, {"charge": "−2", "unpaired_electrons": 0, "carriers": "on or beside the defect", "lowest_of_the_charges_tried_at_fermi_levels": "above 6.39 eV", "formation_energy_in_r2scan_ev": 17.71, "correction_included_in_hse06_ev": 1.48, "bonds_of_the_added_C": "O at 1.19, O at 1.39, Si at 1.93 Å", "unpaired_electrons_tried_in_either_method": [0, 2], "starts": {"HSE06": 1, "r²SCAN": 30}, "largest_force_ev_per_angstrom": 0.027, "relaxed_positions_of_atoms_that_moved_over_0.15_angstrom": {"O1": [3.5, 2.19, 1.67], "O3": [5.35, 9.75, 0.06], "O4": [6.82, 10.81, 3.16], "O5": [0.64, 2.8, 7.69], "O6": [7.67, 8.41, 2.15], "O7": [6.41, 3.47, 5.93], "O8": [9.24, 4.23, 11.54], "O10": [3.4, 9.51, 1.14], "O13": [7.63, 1.65, 7.29], "O14": [9.12, 6.54, 0.88], "O18": [7.39, 2.18, 10.49], "O21": [9.22, 11.17, 6.63], "O22": [2.46, 0.46, 0.0], "O24": [1.59, 3.5, 2.91], "O25": [9.72, 1.68, 11.65], "O26": [4.25, -0.08, 2.82], "O28": [1.86, 3.61, 5.44], "O30": [3.2, 3.04, 7.61], "O31": [10.11, 1.58, 8.17], "O32": [2.8, 7.54, 7.67], "O33": [7.95, 6.06, 10.13], "O34": [1.62, 5.2, 7.4], "O37": [10.52, 6.11, 10.32], "O38": [9.33, 6.69, 3.43], "O39": [5.83, 2.03, 2.85], "O40": [0.53, 8.66, 6.8], "O41": [2.72, 9.99, 10.16], "O42": [8.3, 11.15, 10.87], "O43": [2.48, 10.17, 7.59], "O46": [3.67, 0.7, 8.78], "O47": [9.63, 8.77, 6.26], "O50": [10.45, 8.55, 1.93], "O52": [2.84, 8.73, 5.39], "O53": [0.96, 6.98, 9.28], "O54": [0.37, 7.63, 11.78], "O59": [6.34, 5.55, 4.49], "O60": [7.43, 12.41, 1.45], "O62": [6.91, 1.08, 4.81], "O63": [10.53, 6.64, 7.18], "O65": [5.1, 1.41, 6.78], "O66": [3.4, 1.94, 4.17], "O68": [5.1, 9.14, 4.03], "O69": [5.16, 8.04, 6.39], "O70": [9.2, 9.71, 8.77], "Si73": [8.18, 1.15, 11.49], "Si74": [0.29, 6.5, 10.67], "Si78": [5.85, 8.71, 7.69], "Si79": [11.32, 8.84, 0.61], "Si80": [9.15, 1.29, 6.9], "Si81": [6.51, 1.86, 6.11], "Si84": [8.85, 9.74, 10.35], "Si86": [10.94, 2.93, 8.43], "Si89": [2.14, 8.78, 6.85], "Si90": [5.41, 10.15, 2.85], "Si92": [2.34, 10.25, 0.11], "Si93": [4.32, 8.18, 5.01], "Si95": [4.32, 1.51, 2.9], "Si96": [7.17, 1.0, 3.0], "Si99": [9.17, 5.8, 11.16], "Si100": [2.68, 3.39, 4.08], "Si101": [2.15, 6.3, 8.45], "Si104": [9.0, 7.65, 2.11], "Si107": [1.84, 3.64, 7.04], "C108": [4.78, 9.67, 1.1]}}], "notes_on_the_results": {"warnings": ["HSE06 often shares a hole between two O in silica, as at five of our six sites of Al there, where spin resonance finds it on one."]}}